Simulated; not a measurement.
{"subject": "Segregation of H as an interstitial to the coincidence interface of RuAl(110) with N-terminated TiN(111)", "series": ["Guests as interstitials at the coincidence interface of RuAl(110) with N-terminated TiN(111), in which the guest changes", "H as an interstitial at the interfaces of RuAl (CsCl type), in which the other material or the faces that meet changes"], "method": "Plane-wave PAW r²SCAN, at a cutoff of 510 eV, with no spin–orbit coupling, zero-point energy or entropy. The periodic cell has 303 sites and one guest for every 1.64 nm² of the interface, 8.9 Å from its images. Its size is fixed, and its second interface, whose atoms are held, is 12.1 Å away across the RuAl. The learned potential PET-MAD proposed forms at the interface from 66 starts. r²SCAN relaxed 9 of those forms, mostly the likeliest to be lowest. The perfect crystal, in a cell of 128 sites, was searched likewise. Throughout, the perfect crystal included, the guest is an added atom. It may prefer another sort of site, which isn't compared here. A guest beside a vacancy wasn't tried, and a large one may lie lower there. Nor was it tried on the sites of the TiN or inside that, where it may lie lower. Relaxations ran to 0.015 eV/Å, looser than the program's default, on 3 k-points with a Gaussian smearing of 0.25 eV. Each energy is a single point on 18 k-points, at a smearing of 0.15 eV, with a search for lower electronic states, extrapolated to no smearing. In those the program solves a few k-points and interpolates to the rest, which isn't its default, and the search's trials take a coarser mesh. The other cells' meshes are about as dense. The other methods are such single points on r²SCAN's lowest structures, scaled to their own volume of RuAl: PBEsol (480 eV, lengths × 0.9975) and RPBE (480 eV, lengths × 1.0131). Neighbours are an element's atoms up to 1.25 times as far as its nearest. A segregation energy is a form's energy less that of the guest's lowest form in the perfect crystal, so a negative one means that the interface binds it. Whether the guest would dissolve or precipitate isn't tested.", "known_errors": "In our tests on 6 cases at interfaces, twice the area moved the lowest segregation energy by 0.04 eV on average (8% of the mean size, and at most 0.11 eV), and the change in the work of separation by 0.07 eV on average (8% of the mean size, and at most 0.18 eV). Harder searches on other potentials found a form over 0.05 eV lower, in the bulk or at the interface, in none of 20 random cases, and on the faces in 4 of 20. None of those tests had a compound wire or SiO2. An added guest in a conducting compound has many forms. ", "lab_check": "Too few measurements could be compared to pass or fail our segregation energies at interfaces. Against the only one, a loosely measured enthalpy at Al's interface with Al₂O₃, r²SCAN bound the guest too weakly, by 57% of the measured size.", "clean_interface": {"method": "r²SCAN", "surface_cells_of_wire_and_partner": [13, 21], "angle_between_their_shortest_lattice_vectors_deg": 11.3, "wire_strain_percent": 0, "partner_principal_strains_percent": [1.7, -1.2], "wire_thickness_A": 12.1, "partner_thickness_A": 8.9, "wire_atoms_in_a_full_layer": 26, "wire_atoms_added_at_the_interface": 0, "wires_outer_layers": [{"atoms": 26, "spacing_from_the_partners_first_layer_A": 1.68}], "pairs_across_the_interface": {"Al-N": {"shortest_A": 1.88, "within_2.3_A": {"pairs_per_nm2": 9.2, "mean_A": 2.01}}, "Al-Ti": {"shortest_A": 2.77, "within_3.37_A": {"pairs_per_nm2": 12.8, "mean_A": 3.13}}, "Ru-N": {"shortest_A": 1.94, "within_2.6_A": {"pairs_per_nm2": 14.1, "mean_A": 2.15}}, "Ru-Ti": {"shortest_A": 2.65, "within_3.67_A": {"pairs_per_nm2": 20.2, "mean_A": 3.22}}}, "work_of_separation_J_m2": 2.64, "work_of_parting_one_layer_within_the_wire_J_m2": 4.56, "found_by": "learned potentials' searches over translations and the number of the wire's formula units, with the lowest forms relaxed in r²SCAN. The orientation and termination were chosen, and the interface was kept sharp."}, "in_the_perfect_crystal": [{"form": "interstitial", "r²SCAN": {"nearest_site_of_the_clean_cell_A": 1.62, "guest_to_neighbours_A": {"Ru": [1.67, 1.67], "Al": [1.84, 1.84]}, "guest_Voronoi_volume_A3": 7.5, "largest_move_of_the_host_A": 0.12, "guest_Bader_charge_e": -0.55}}], "at_the_interface": [{"form": "interstitial, 0.5 Å from the plane", "such_places_per_nm2": 0.61, "r²SCAN": {"nearest_site_of_the_clean_cell_A": 1.6, "guest_to_neighbours_A": {"Ru": [1.68, 1.69], "Al": [1.82], "N": [2.15, 2.29, 2.39]}, "guest_Voronoi_volume_A3": 7.9, "largest_move_of_the_host_A": 0.1, "guest_Bader_charge_e": -0.36, "segregation_energy_eV": -0.26}}, {"form": "interstitial, 0.5 Å from the plane", "such_places_per_nm2": 0.61, "r²SCAN": {"nearest_site_of_the_clean_cell_A": 1.53, "guest_to_neighbours_A": {"Ru": [1.68, 1.69], "Al": [1.94, 2.28], "N": [2.2, 2.21, 2.48]}, "guest_Voronoi_volume_A3": 7.7, "largest_move_of_the_host_A": 0.17, "guest_Bader_charge_e": -0.34, "segregation_energy_eV": -0.19}}, {"form": "interstitial, 0.6 Å from the plane", "such_places_per_nm2": 0.61, "r²SCAN": {"nearest_site_of_the_clean_cell_A": 1.62, "guest_to_neighbours_A": {"Ru": [1.7, 1.7], "Al": [1.87], "N": [2.23, 2.35, 2.57]}, "guest_Voronoi_volume_A3": 7.9, "largest_move_of_the_host_A": 0.09, "guest_Bader_charge_e": -0.41, "segregation_energy_eV": -0.1}}, {"form": "interstitial, 0.5 Å from the plane", "such_places_per_nm2": 0.61, "r²SCAN": {"nearest_site_of_the_clean_cell_A": 1.55, "guest_to_neighbours_A": {"Ru": [1.67, 1.68], "Al": [1.82], "N": [2.07, 2.38, 2.54]}, "guest_Voronoi_volume_A3": 7.8, "largest_move_of_the_host_A": 0.14, "guest_Bader_charge_e": -0.4, "segregation_energy_eV": -0.05}}, {"form": "interstitial, 4.0 Å from the plane", "such_places_per_nm2": 0.61, "r²SCAN": {"nearest_site_of_the_clean_cell_A": 1.61, "guest_to_neighbours_A": {"Ru": [1.67, 1.67], "Al": [1.86, 1.88]}, "guest_Voronoi_volume_A3": 7.6, "largest_move_of_the_host_A": 0.11, "guest_Bader_charge_e": -0.54, "segregation_energy_eV": -0.04}}, {"form": "interstitial, 2.3 Å from the plane", "such_places_per_nm2": 0.61, "r²SCAN": {"nearest_site_of_the_clean_cell_A": 1.62, "guest_to_neighbours_A": {"Ru": [1.67, 1.67], "Al": [1.87, 1.87]}, "guest_Voronoi_volume_A3": 7.7, "largest_move_of_the_host_A": 0.16, "guest_Bader_charge_e": -0.51, "segregation_energy_eV": -0.01}}], "lowest_form": {"segregation_energy_eV": {"r²SCAN": -0.26, "PBEsol": -0.24, "RPBE": -0.24}, "agreement": "The methods agree on the sign. In r²SCAN, PBEsol and RPBE the interface binds the guest. They span 0.02 eV, or 8% of the largest."}, "cohesion": {"method": "The cell is parted between its two materials by 13 Å of vacuum, with a dipole correction, and relaxed. The change in the work of separation is the guest's energy on the faces less that in its lowest form at the interface (Rice and Wang's measure), so a positive one strengthens it and a negative one embrittles it. This is ideal brittle parting, with no plasticity, and it matters only as far as the guest gathers there. r²SCAN relaxed 5 of the potential's forms on the faces. The two materials stay joined at the cell's second interface.", "lab_check": "This sort missed its lab check, of the sign of a guest's effect on adhesion. With the guest in the lowest form that counted on either face, r²SCAN (in some cases r²SCAN+rVV10) had the right sign in 12 of 13 cases where it lowers a measured adhesion, and in 6 of 11 where it raises one (3 of 11 before we found values on oxides' faces unsound, and stopped counting them). With the guest kept on the wire's face those were 9 of 13 and 9 of 11. Most of the measurements are loose, and a bare face can be far more reactive than a real one.", "doubts": ["Some of these results are doubtful; see the notes after them."], "with_the_guest_on_the_face_of_the_wire": {"form": "added, 0.9 Å beyond the outermost plane of the face of RuAl", "r²SCAN": {"guest_to_neighbours_A": {"Ru": [1.8, 1.8], "Al": [2.02]}, "largest_move_of_the_host_A": 0.07, "guest_Bader_charge_e": -0.41, "change_in_work_function_eV": -0.01, "segregation_energy_eV": -1.11}, "change_in_work_of_separation_eV_per_guest": {"r²SCAN": -0.84, "PBEsol": -0.84, "RPBE": -0.8}, "at_this_coverage": {"r²SCAN": {"J_m2": -0.08, "percent_of_the_clean_work": -3.1}}, "agreement": "The methods agree on the sign. In r²SCAN, PBEsol and RPBE it lowers the work of this parting, which isn't the easiest. They span 0.04 eV, or 5% of the largest."}, "with_the_guest_on_the_face_of_the_other_material": {"form": "added, 1.0 Å beyond the outermost plane of the face of TiN", "r²SCAN": {"guest_to_neighbours_A": {"N": [1.02]}, "largest_move_of_the_host_A": 0.09, "guest_Bader_charge_e": 0.43, "change_in_work_function_eV": -0.31, "segregation_energy_eV": -1.69}, "change_in_work_of_separation_eV_per_guest": {"r²SCAN": -1.43, "PBEsol": -1.54, "RPBE": -1.39}, "at_this_coverage": {"r²SCAN": {"J_m2": -0.14, "percent_of_the_clean_work": -5.3}}, "agreement": "The methods agree on the sign. In r²SCAN, PBEsol and RPBE it lowers the work of separation of the interface. They span 0.15 eV, or 10% of the largest."}, "notes_on_the_results": {"doubts": ["In r²SCAN, on the faces, the cell without the guest is magnetic, which may be an artefact."]}}, "structure": {"about": "The lowest form at the interface, relaxed in r²SCAN, in Å, from the guest outwards. The interface is normal to z.", "cell": [[-2.983, 8.436, 0.0], [-17.896, -4.218, 0.0], [0.043, -0.632, 20.997]], "atoms": "H 0.00 0.00 0.00; Ru -1.55 -0.42 -0.51; Ru 1.56 -0.48 -0.43; Al 0.08 1.77 -0.43; N 1.16 -1.07 1.47; N 0.16 1.75 1.47; N -1.85 -0.40 1.45; Al 0.03 -2.51 -0.40; Al 0.09 -0.43 -2.56; Ti -0.52 -1.51 2.41; Ti 1.47 0.66 2.42; Ti -1.52 1.27 2.42; Ru -1.43 1.69 -2.45; Ru 1.57 1.68 -2.45; Al -2.95 1.69 -0.47; N -0.85 -3.17 1.28; Al 3.10 1.64 -0.47; N 3.08 1.15 1.38; N -0.21 0.11 3.72; Ru -1.42 -2.53 -2.46; Ru 1.59 -2.54 -2.41; N -2.75 2.41 1.28; Al -2.97 -2.51 -0.51; Al -2.96 -0.42 -2.60; Al 3.11 -0.43 -2.51; Al 3.10 -2.59 -0.22; Ru -1.48 3.81 -0.32; Ti 2.47 -2.12 2.52; Ru 1.68 3.79 -0.46; Ti 0.44 3.49 2.30; Ti -3.53 -0.89 2.33; Ru -4.39 -0.43 -0.43; N 2.12 -3.68 1.37; Al 0.03 3.78 -2.50; Ru 4.57 -0.47 -0.32; N 4.08 -1.66 1.35; N 0.78 -2.69 3.71; N 2.78 -0.46 3.73; N 1.78 2.34 3.71; N -2.22 -2.10 3.64; N 2.08 4.08 1.45; Ru -1.51 -4.55 -0.23; Ru -1.42 -0.43 -4.62; N -3.90 -2.63 1.21; N -1.20 2.96 3.67; Al 0.07 1.67 -4.58; Ru 1.59 -0.44 -4.60; N -3.20 0.74 3.66; Ti 0.48 -4.34 2.33; Ti 3.38 2.88 2.32; Ti -2.50 -3.74 2.26; Ti 4.43 0.06 2.40; N -4.85 0.28 1.36; Ti 1.11 -0.99 4.96; Al 0.10 -2.54 -4.56; Ti 0.13 1.78 4.91; Ti -1.89 -0.39 4.90; Ru -4.44 1.72 -2.42; Al -2.93 3.81 -2.49; Ru 4.57 1.67 -2.48; Ti -4.53 1.89 2.42; Al 3.08 3.78 -2.58; Al -2.92 1.68 -4.57; Ru -4.44 -2.56 -2.47; Ru 4.53 -2.56 -2.41; Al 3.06 1.68 -4.58; Ti -0.88 -3.23 4.84; Ti 3.14 1.20 4.90; Ru 4.60 3.74 -0.40; Al -2.92 -2.53 -4.58; Al -2.91 -4.63 -2.48; Al 3.07 -2.54 -4.56; Ru -1.42 3.79 -4.59; Al -5.90 1.65 -0.37; Ti -2.87 2.41 4.87; Ru 1.56 3.79 -4.60; N -1.21 -4.86 3.60; N 6.06 0.58 1.15; N 5.07 3.34 1.44; N 3.78 -3.30 3.72; N 4.75 1.73 3.69; Al 6.04 1.66 -0.47; N -0.54 -1.51 6.10; N 1.44 0.67 6.16; Ru -4.48 -4.57 -0.17; Ru -4.44 -0.43 -4.60; Al -5.94 -0.43 -2.48; N -1.55 1.24 6.14; Al -5.96 -2.50 -0.45; Ru 4.56 -0.44 -4.59; N -5.21 -1.46 3.61; Ti 5.40 -2.73 2.49; Al 6.04 -0.44 -2.49; Ti 2.12 -3.82 4.90; Ti 4.11 -1.58 4.93; Al 6.09 -2.57 -0.42; N -5.86 2.94 1.15; Ru -1.42 -4.64 -4.58; Ti 2.10 4.02 4.91; Ti -3.87 -2.62 4.78; Al 0.09 -0.43 -6.70; Ti -5.52 -3.11 2.37; Ti -4.88 0.21 4.84; N 5.76 -1.05 3.67; Ti -6.53 -0.30 2.31; N 2.45 -2.16 6.13; N 3.76 4.54 3.69; N -4.21 -4.28 3.58; Ru -1.42 1.67 -6.70; N 0.45 3.46 6.12; N -3.54 -0.93 6.03; Ru 1.57 1.68 -6.69; Ti 6.39 2.27 2.41; N -6.85 -2.00 1.24; Ru -1.41 -2.54 -6.67; N -6.19 1.36 3.61; Ru 1.59 -2.54 -6.68; Al -2.93 -0.43 -6.71; Ru -7.35 -0.45 -0.31; Al 3.09 -0.43 -6.70; N 7.03 -2.19 1.26; Ti -0.25 0.13 7.48; N 0.44 -4.36 6.08; Ru 4.57 3.79 -4.61; N -2.55 -3.72 6.02; N 4.43 0.09 6.13; Ru 7.55 -0.50 -0.22; Al 6.07 3.79 -2.51; N 3.43 2.90 6.13; Al -5.90 1.69 -4.56; Al 0.09 3.78 -6.71; Ti 5.36 5.07 2.36; N -5.94 -4.83 1.24; Al 6.07 1.68 -4.56; N -4.54 1.86 6.07; Ti 7.41 -0.54 2.42; Ti 6.09 0.60 4.88; Ti 5.08 3.42 4.90; Ru -4.40 -4.64 -4.58; Ti 2.75 -0.50 7.37; Al -5.92 -2.54 -4.57; Al -5.89 -4.65 -2.50; Ti 0.78 -2.73 7.39; Ti 1.80 2.35 7.37; Ru -7.39 1.71 -2.39; Ti -1.21 2.94 7.31; Ti -2.24 -2.12 7.36; Al 6.03 -2.55 -4.57; N -7.90 0.85 1.26; Ru 7.56 1.66 -2.38; Ti -3.24 0.74 7.42; Ru -4.40 1.68 -6.68; Ti -5.87 3.04 4.83; Ru -7.42 -2.57 -2.42; Al -2.90 3.79 -6.71; Ru 4.56 1.68 -6.67; Al 3.05 3.78 -6.71; Ti -7.55 2.47 2.36; Ru 7.54 -2.54 -2.45; Ru -4.42 -2.53 -6.68; Al 6.07 5.86 -0.46; Ru 7.54 3.82 -0.30; Ru 4.57 -2.55 -6.71; N 7.72 1.13 3.66; N 6.74 3.94 3.65; N 5.42 -2.75 6.11; N 8.09 2.69 1.33; Ti -6.87 -2.04 4.81; Al -2.91 -4.64 -6.69; N 1.14 -0.99 8.53; N -1.91 -0.44 8.46; Ru -7.40 -0.42 -4.55; Ru -7.37 -4.73 -0.26; N -5.54 -3.15 6.02; N 0.11 1.89 8.58; Ru 7.53 -0.43 -4.58; N -7.19 -3.70 3.61; Ti 7.09 -2.19 4.88; Ti -1.24 -4.88 7.31; N -6.53 -0.32 6.02; Ti 4.75 1.75 7.34; N -0.89 -3.22 8.29; Ru -1.42 -0.44 -8.82; Al 0.08 1.66 -8.79; Al -5.91 -0.43 -6.71; Ru 1.61 -0.41 -8.80; Ti 3.77 -3.31 7.43; Al -8.82 1.63 -0.39; N -8.19 -0.86 3.62; N 7.02 5.53 1.24; Ti -5.90 -4.81 4.84; Al 6.05 -0.43 -6.71; Ti -5.22 -1.50 7.23; Al 0.11 -2.54 -8.72; Al 8.97 1.67 -0.31; N 9.06 0.10 1.15; N 6.40 2.29 6.12; N 3.16 1.22 8.50; Ti -8.52 -2.53 2.44; Al -8.88 -0.42 -2.44; Ti -7.84 0.81 4.83; N -2.99 2.42 8.46; Al 8.99 -0.44 -2.51; Ti 5.75 -1.07 7.30; Al -2.89 1.67 -8.79; Al 3.06 1.68 -8.77; Ti -4.22 -4.28 7.30; N 2.09 -3.90 8.37; Ti 3.81 4.58 7.42; N -3.89 -2.56 8.30; Ti -7.52 -5.36 2.40; Al -2.93 -2.55 -8.73; N 4.08 -1.61 8.49; Al 6.03 5.90 -4.57; N 8.73 -1.68 3.62; Ru 7.55 3.79 -4.56; N 7.41 -0.52 6.08; N 2.15 3.98 8.48; N 5.41 5.10 6.09; Al 3.11 -2.54 -8.79; N -4.88 0.07 8.37; Ru -1.37 3.76 -8.85; Ru 1.58 3.76 -8.87; Ti -6.18 1.34 7.45; Al 6.05 3.79 -6.69; Ti 8.05 2.80 4.86; Ti -9.56 0.25 2.31; Ru -7.39 -4.65 -4.59; Ru 7.54 5.93 -2.44; Ru -4.42 -0.44 -8.87; N -7.52 2.48 6.03; Ru 4.59 -0.40 -8.85; N -9.18 1.93 3.61; Al -5.89 -4.65 -6.69; Ru -7.37 1.68 -6.66; Ru -1.27 0.96 9.96; Ru 1.69 0.96 9.90; Al -8.86 1.69 -4.56; Ru 7.54 1.68 -6.68; Al 9.01 1.68 -4.56; Ti 7.07 5.63 4.84; Ti 9.04 0.01 4.86; Ru -7.39 -2.53 -6.68; N -2.92 -5.34 8.29; Al 0.17 -1.11 10.24; Ru 7.52 -2.55 -6.70; N 6.06 0.51 8.59; N 5.13 3.52 8.50; Ru -4.38 3.79 -8.83; Al -2.82 -1.09 10.13; Al 0.13 3.19 10.10; Ru 4.54 3.76 -8.82; Al -5.84 1.69 -8.77; Ti 7.72 1.15 7.31; Al 3.18 -1.10 10.18; Ru -1.30 -3.18 10.19; Ru 1.63 -3.16 10.16; N -8.52 -2.56 6.07; Ti 6.78 3.98 7.38; Al 6.08 1.68 -8.75; Al -5.94 -2.54 -8.77; Ru -4.40 -4.65 -8.82; Ti -7.19 -3.67 7.35; Ti -8.16 -0.88 7.25; Ru -4.29 1.03 10.05; Al 6.05 -2.55 -8.83; N -6.85 -1.96 8.40; N -7.51 -5.34 6.05; Al -2.82 3.17 10.20; Al 3.06 3.20 10.12; Ru 4.59 1.12 10.00; Al -8.86 -0.42 -6.69; N 7.04 -2.08 8.40; Al 9.00 -0.43 -6.70; N -5.84 -4.76 8.35; N -9.51 0.28 6.05; N -7.82 0.75 8.29; Ru -4.30 -3.14 10.15; Ru 4.58 -3.15 10.05; Ti 8.74 -1.66 7.32; Ru -7.37 -0.40 -8.85; Al -5.88 -1.02 9.97; Ru 7.51 -0.42 -8.88; Ru 7.52 5.89 -6.66; Al 6.14 -1.06 10.04; Al -2.86 -5.29 10.17; Ti -9.13 1.94 7.41; N 8.09 2.80 8.47; Al 6.01 5.89 -8.76; Ru 7.53 3.79 -8.81; Ru 4.59 5.23 10.04; Al 6.07 3.19 10.20; N 7.08 5.70 8.29; Ru -7.40 -4.64 -8.78; N 9.07 0.03 8.59; Al -8.90 1.69 -8.69; Ru 7.58 1.12 9.96; Ru -7.43 1.05 10.20; Al 9.02 1.69 -8.76; Ru -7.39 -3.13 10.07; Al -5.89 -5.22 10.20; Al -8.88 -1.02 10.16; Al 9.07 -1.05 10.20; Ru 7.53 5.31 10.14"}, "run_times": ["relaxations with the learned potential PET-MAD, which propose the guest's sites, 3 runs (128 to 303 atoms): 80 to 1,619 s each on 16 vCPUs (AMD EPYC).", "r²SCAN relaxation, 3 runs (128 to 129 atoms): 104 to 154 s each on 8 vCPUs (AMD EPYC).", "r²SCAN single point, with a search for lower electronic states, in the DFT code, 10 runs (128 to 304 atoms): 37 to 233 s each on one H200.", "r²SCAN single point, with a search for lower electronic states, in the DFT code (129 atoms): 34 s on one H100.", "PBEsol stresses of the perfect crystal, for its lattice, in the DFT code (2 atoms): 5 s on 16 vCPUs (AMD EPYC).", "PBEsol single point, with a search for lower electronic states, in the DFT code, 7 runs (128 to 304 atoms): 20 to 70 s each on one H200.", "RPBE stresses of the perfect crystal, for its lattice, in the DFT code (2 atoms): 5 s on 16 vCPUs (AMD EPYC).", "RPBE single point, with a search for lower electronic states, in the DFT code, 2 runs (128 to 129 atoms): 24 s each on one H100.", "r²SCAN relaxation, 11 runs (303 to 304 atoms): 408 to 992 s each on 16 vCPUs (AMD EPYC, Intel Xeon).", "r²SCAN single point, with a search for lower electronic states, in the DFT code (303 atoms): 1,248 s on 32 vCPUs (AMD EPYC).", "RPBE single point, with a search for lower electronic states, in the DFT code, 5 runs (303 to 304 atoms): 42 to 70 s each on one H200.", "r²SCAN relaxation, 7 runs (303 to 304 atoms): 26 to 40 s each on one H200."]}